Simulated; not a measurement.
{"material": "amorphous SiO₂/largely crystalline HfO₂ with an oxide layer of 50% Ca and 50% Po", "family": "dipole layers between amorphous silica and largely crystalline hafnia", "design": {"dopant": "Ca", "codopant": "Po", "share": 50}, "added_cations_1e14_per_cm2": {"Ca": 3.63, "Po": 3.63}, "method": "Learned potentials made this structure. NEP89 quenched the two films, and PET-MAD relaxed them, and then, with every mass set to 25 u, melted the middle of the stack at 5000 K, held it at 3200 K for 4.5 ps, cooled it to 1400 K in 9 ps and then to 100 K, and relaxed it. r²SCAN at 500 eV (PAW, Γ point, dipole correction) then relaxed it for up to 12 steps, towards 0.12 eV/Å. Atoms tagged 0 stayed where the potentials put them, and those tagged 2 moved as one body. The undoped stacks' and crystalline oxides' values were calculated beforehand in the DFT code, with the same PAW files. A threshold shift is the vacuum step of a blank, which is the same stack with a layer of HfO₂, less this stack's.", "check_against_measurements": "This method missed its check: for six elements, differences between mean shifts were 0.32 V off, where 0.25 was allowed and predicting no change gives 0.44. That supports a large change's direction, and not its size. The other quantities are unchecked. No measured shift was compared for Ca. No measured shift was compared for Po.", "limits": "There is no silicon channel, gate metal or fixed charge, and the layer was put at the interface by hand. The potentials have no explicit long-range electrostatics. PET-MAD's energies favour large dipoles more than r²SCAN's do, so it probably exaggerates differences between layers. The slab's free faces can set its gap. The melt's height is fixed by an assumed volume for each oxide, which the added thickness mostly repeats.", "note": "This is one small glass. Its step scatters from glass to glass by 0.6 to 1.2 V, depending on the layer, so only the mean of many is a prediction. A state's shares are as the DFT code divides it among the atoms, and another division would give other shares.", "zero_of_the_shifts": "The blank only adds HfO₂ to HfO₂, which should shift nothing, yet its vacuum step lies 0.26 ± 0.05 V from that of the stack with no layer, for an unknown cause. So the zero of these shifts is unsure by about that much, and those from the blank were mostly more negative than the measured ones.", "threshold_shift_of_all_cells_V": {"mean": -0.968, "standard_error": 0.074, "cells": 127, "mean_from_the_stack_with_no_layer": -0.707}, "r2SCAN": {"vacuum_step_hafnia_less_silica_eV": -0.807, "slab_gap_eV": 3.339, "highest_filled_state_shares": {"O": 0.88, "Si": 0.01, "Hf": 0.01, "Ca": 0.01, "Po": 0.09}, "lowest_empty_state_shares": {"O": 0.47, "Si": 0.02, "Hf": 0.02, "Ca": 0.01, "Po": 0.48}, "threshold_shift_V": -1.018, "largest_force_left_eV_per_angstrom": 0.952, "dopants": {"Ca": {"effective_coordination_number": 4.97, "oxygen_bond_angstrom": 2.334, "share_of_its_oxygens_on_Si": 0.22, "share_of_its_oxygens_on_Hf": 0.67}, "Po": {"effective_coordination_number": 4.03, "oxygen_bond_angstrom": 2.112, "share_of_its_oxygens_on_Si": 0.5, "share_of_its_oxygens_on_Hf": 0.38}}, "Si_O_Si_bridges": 43, "oxygens_on_one_Si": 10, "O_O_bonds": 0}, "structure_from_the_learned_potentials": {"cell_angstrom": [10.5, 10.5, 29.0], "elements": "O Si O O O O O O Si Si O O O Si O O O Si O O Si O O O Si Si O Si Si Si Si O O O O O O Si Si O Si O Si O O O O O Si Si O O O Si O O O Si O O Si O Si O O Si Si O O O O O Hf O O O Hf O O O O O O O O O Hf O Hf O O O O O O O Hf O O O O O Hf O Hf O O O Hf O Hf Hf Hf O O O Hf O Hf Hf O O O Hf Hf O Hf O Hf O O Hf O O O Hf O Hf Hf Hf O Hf O O O O O O O Ca O O O O Po O Ca O Po Po O Po Ca Ca", "tags": "11000011000111110101000110110001100010001001010111000100100101010110100021211122221122221212212211122111121222221212111121122122212211111212211111111111111111111111", "positions_angstrom": [[0.306, 8.874, 14.95], [0.732, 1.19, 9.277], [7.84, 9.416, 5.685], [8.157, 5.403, 7.474], [1.144, 0.239, 5.932], [3.814, 4.537, 5.672], [9.764, 8.54, 10.219], [6.787, 0.737, 9.676], [5.002, 1.686, 6.207], [2.759, 5.348, 6.635], [5.724, 2.92, 5.461], [7.958, 2.414, 11.843], [4.24, 0.008, 9.485], [7.948, 0.91, 12.558], [5.898, 8.669, 10.356], [8.72, 10.169, 11.915], [7.448, 3.324, 8.983], [0.018, 3.913, 10.832], [1.737, 1.59, 8.054], [3.277, 8.343, 10.489], [8.158, 5.497, 5.846], [0.932, 2.723, 5.734], [3.029, 6.828, 6.053], [9.471, 4.736, 9.86], [9.633, 8.821, 11.827], [9.995, 9.21, 8.737], [0.667, 9.082, 12.338], [3.094, 9.972, 10.508], [6.322, 9.556, 6.251], [4.019, 7.942, 6.669], [8.679, 4.283, 8.524], [5.022, 6.099, 10.108], [1.557, 4.477, 10.935], [1.177, 5.092, 6.534], [6.14, 9.698, 7.869], [0.122, 8.522, 5.689], [10.059, 4.175, 12.389], [4.744, 5.787, 8.531], [5.435, 4.437, 5.916], [9.903, 0.354, 8.787], [4.727, 7.594, 10.817], [5.652, 0.36, 5.59], [0.051, 3.935, 6.311], [5.958, 3.62, 13.084], [9.838, 3.474, 7.706], [5.51, 2.728, 10.523], [8.956, 8.503, 7.725], [3.387, 0.05, 11.996], [1.372, 9.336, 13.782], [6.277, 2.205, 9.143], [4.578, 7.365, 8.105], [5.369, 8.294, 5.837], [9.338, 4.465, 5.358], [3.964, 7.412, 13.863], [8.583, 6.984, 5.446], [2.973, 9.179, 6.578], [0.216, 2.367, 10.268], [1.333, 9.26, 6.535], [5.412, 1.902, 7.752], [9.059, 7.719, 12.902], [9.041, 8.372, 6.103], [5.008, 7.751, 14.99], [1.845, 1.586, 6.434], [1.421, 0.485, 14.013], [5.596, 4.886, 7.478], [6.256, 2.508, 11.978], [5.783, 9.977, 9.394], [3.397, 1.702, 6.024], [1.649, 0.151, 10.157], [3.217, 5.222, 8.217], [0.969, 8.95, 8.092], [6.674, 5.241, 5.217], [6.5, 7.84, 23.357], [9.376, 9.636, 20.128], [10.456, 6.101, 23.73], [6.605, 2.833, 19.385], [8.152, 9.574, 18.514], [4.147, 4.248, 18.078], [2.398, 9.597, 23.777], [5.203, 9.589, 23.726], [2.717, 4.342, 21.953], [10.498, 4.353, 21.767], [4.125, 9.587, 20.164], [8.277, 9.602, 16.161], [2.399, 6.092, 23.771], [7.973, 0.843, 21.966], [6.499, 0.84, 23.353], [7.645, 9.594, 23.783], [0.198, 4.415, 19.597], [0.004, 0.844, 21.77], [6.624, 9.599, 19.908], [10.449, 2.605, 23.721], [2.723, 0.842, 21.962], [3.188, 5.979, 14.051], [5.254, 7.834, 21.768], [7.976, 7.847, 21.972], [9.424, 7.349, 14.87], [1.825, 3.696, 13.867], [9.482, 7.919, 18.128], [5.246, 4.339, 21.76], [2.393, 2.596, 23.772], [4.118, 2.544, 20.09], [5.547, 0.894, 19.585], [6.3, 0.912, 12.546], [2.839, 2.606, 18.316], [0.006, 7.858, 21.777], [1.696, 0.813, 18.101], [7.97, 4.348, 21.96], [3.837, 6.091, 22.243], [7.64, 2.594, 23.772], [9.088, 6.097, 22.256], [1.249, 4.346, 23.35], [2.839, 9.644, 18.585], [5.252, 0.836, 21.765], [9.297, 6.161, 20.055], [5.202, 6.085, 23.722], [5.485, 7.848, 19.577], [1.405, 4.202, 17.94], [0.352, 7.838, 19.652], [8.235, 6.313, 18.133], [5.198, 2.592, 23.719], [6.123, 3.043, 15.877], [4.229, 0.758, 18.108], [1.255, 7.847, 23.36], [1.25, 0.846, 23.355], [6.925, 8.015, 17.993], [3.839, 9.593, 22.249], [7.645, 6.09, 23.781], [9.083, 2.597, 22.247], [1.311, 6.066, 19.814], [10.455, 9.605, 23.741], [3.833, 2.593, 22.242], [1.367, 2.64, 19.88], [2.874, 2.724, 16.255], [4.013, 1.904, 13.829], [8.25, 2.46, 18.251], [9.543, 0.702, 18.035], [6.495, 4.341, 23.348], [0.356, 0.86, 19.69], [9.092, 9.597, 22.261], [2.724, 7.845, 21.965], [5.288, 4.394, 19.655], [9.309, 2.462, 19.989], [9.069, 4.391, 18.155], [8.242, 6.349, 16.08], [9.122, 2.534, 16.242], [2.755, 8.561, 13.881], [4.188, 6.177, 20.113], [4.304, 8.22, 18.003], [5.717, 9.158, 16.354], [7.018, 0.756, 18.059], [1.661, 8.096, 18.086], [8.536, 1.184, 14.061], [1.423, 9.643, 20.075], [4.381, 3.571, 15.054], [0.126, 5.815, 14.773], [2.849, 6.182, 18.16], [4.712, 7.362, 12.397], [9.671, 0.529, 15.757], [1.338, 5.426, 12.904], [6.573, 5.903, 19.232], [2.387, 1.761, 12.686], [0.713, 3.831, 15.917], [7.827, 3.495, 14.437]]}, "structure_after_r2SCAN": {"cell_angstrom": [10.5, 10.5, 29.0], "elements": "O Si O O O O O O Si Si O O O Si O O O Si O O Si O O O Si Si O Si Si Si Si O O O O O O Si Si O Si O Si O O O O O Si Si O O O Si O O O Si O O Si O Si O O Si Si O O O O O Hf O O O Hf O O O O O O O O O Hf O Hf O O O O O O O Hf O O O O O Hf O Hf O O O Hf O Hf Hf Hf O O O Hf O Hf Hf O O O Hf Hf O Hf O Hf O O Hf O O O Hf O Hf Hf Hf O Hf O O O O O O O Ca O O O O Po O Ca O Po Po O Po Ca Ca", "tags": "11000011000111110101000110110001100010001001010111000100100101010110100021211122221122221212212211122111121222221212111121122122212211111212211111111111111111111111", "positions_angstrom": [[0.82, 9.295, 14.804], [0.741, 1.186, 9.279], [7.84, 9.416, 5.685], [8.157, 5.403, 7.474], [1.144, 0.239, 5.932], [3.814, 4.537, 5.672], [9.896, 8.547, 10.231], [6.781, 0.744, 9.675], [5.002, 1.686, 6.207], [2.759, 5.348, 6.635], [5.724, 2.92, 5.461], [8.028, 2.48, 11.49], [4.238, -0.041, 9.409], [8.188, 1.103, 12.374], [5.969, 8.676, 10.314], [8.891, 10.302, 11.762], [7.448, 3.324, 8.983], [-0.046, 3.927, 10.787], [1.737, 1.59, 8.054], [3.35, 8.341, 10.578], [8.158, 5.497, 5.846], [0.932, 2.723, 5.734], [3.029, 6.828, 6.053], [9.446, 4.794, 9.83], [9.884, 9.016, 11.802], [9.995, 9.21, 8.737], [0.943, 9.349, 12.214], [3.138, 9.985, 10.505], [6.322, 9.556, 6.251], [4.019, 7.942, 6.669], [8.679, 4.283, 8.524], [5.048, 6.102, 10.103], [1.476, 4.528, 10.831], [1.177, 5.092, 6.534], [6.14, 9.698, 7.869], [0.122, 8.522, 5.689], [9.93, 4.278, 12.299], [4.744, 5.787, 8.531], [5.435, 4.437, 5.916], [9.903, 0.354, 8.787], [4.828, 7.608, 10.807], [5.652, 0.36, 5.59], [0.051, 3.935, 6.311], [6.441, 3.953, 12.901], [9.838, 3.474, 7.706], [5.496, 2.727, 10.537], [8.956, 8.503, 7.725], [3.533, 0.148, 11.922], [1.819, 9.65, 13.567], [6.274, 2.213, 9.154], [4.578, 7.365, 8.105], [5.369, 8.294, 5.837], [9.338, 4.465, 5.358], [4.021, 7.318, 13.692], [8.583, 6.984, 5.446], [2.973, 9.179, 6.578], [0.206, 2.377, 10.259], [1.333, 9.26, 6.535], [5.412, 1.902, 7.752], [9.404, 8.009, 12.986], [9.041, 8.372, 6.103], [4.859, 7.108, 15.062], [1.845, 1.586, 6.434], [1.931, 0.805, 13.809], [5.596, 4.886, 7.478], [6.365, 2.635, 11.96], [5.794, 9.988, 9.378], [3.397, 1.702, 6.024], [1.703, 0.178, 10.13], [3.217, 5.222, 8.217], [0.969, 8.95, 8.092], [6.674, 5.241, 5.217], [7.067, 8.357, 22.851], [9.945, 10.055, 19.58], [11.023, 6.618, 23.224], [7.167, 3.355, 18.908], [8.652, 10.055, 18.04], [4.802, 4.718, 17.466], [2.965, 10.115, 23.271], [5.77, 10.106, 23.22], [3.284, 4.859, 21.447], [11.064, 4.87, 21.261], [4.677, 10.076, 19.645], [8.806, 9.922, 15.718], [2.966, 6.609, 23.265], [8.54, 1.36, 21.46], [7.066, 1.358, 22.847], [8.212, 10.111, 23.277], [0.831, 4.911, 19.13], [0.57, 1.361, 21.264], [7.178, 10.138, 19.461], [11.016, 3.122, 23.215], [3.29, 1.36, 21.456], [3.124, 5.964, 13.502], [5.82, 8.351, 21.262], [8.542, 8.364, 21.466], [9.855, 7.831, 14.973], [1.732, 3.748, 13.549], [10.084, 8.271, 17.445], [5.813, 4.856, 21.255], [2.96, 3.114, 23.266], [4.678, 3.106, 19.605], [6.122, 1.42, 19.104], [6.562, 1.097, 12.665], [3.432, 3.066, 17.866], [0.572, 8.376, 21.271], [2.217, 1.331, 17.556], [8.536, 4.866, 21.454], [4.404, 6.608, 21.738], [8.207, 3.111, 23.266], [9.654, 6.614, 21.75], [1.816, 4.863, 22.844], [3.426, 10.165, 18.037], [5.819, 1.353, 21.26], [9.884, 6.682, 19.573], [5.769, 6.602, 23.216], [6.007, 8.377, 19.146], [2.09, 4.708, 17.517], [0.936, 8.345, 19.094], [8.782, 6.693, 17.829], [5.765, 3.109, 23.213], [6.81, 3.52, 15.636], [4.75, 1.345, 17.696], [1.822, 8.364, 22.854], [1.816, 1.363, 22.849], [7.521, 8.421, 17.718], [4.405, 10.11, 21.743], [8.212, 6.607, 23.275], [9.65, 3.115, 21.741], [1.891, 6.6, 19.276], [11.022, 10.122, 23.235], [4.4, 3.11, 21.736], [1.944, 3.109, 19.401], [3.489, 3.14, 15.79], [4.482, 2.533, 13.305], [8.78, 2.951, 17.752], [10.073, 1.143, 17.549], [7.062, 4.858, 22.843], [0.909, 1.349, 19.183], [9.658, 10.114, 21.755], [3.29, 8.362, 21.459], [5.825, 4.895, 19.161], [9.875, 2.955, 19.469], [9.742, 4.873, 17.635], [8.351, 6.843, 15.76], [9.655, 2.939, 15.789], [3.088, 8.688, 13.715], [4.724, 6.684, 19.573], [4.929, 8.734, 17.48], [6.472, 8.498, 15.728], [7.592, 1.257, 17.626], [2.252, 8.617, 17.538], [9.059, 1.539, 13.682], [2.005, 10.148, 19.523], [5.073, 4.072, 14.894], [0.393, 6.154, 14.685], [3.462, 6.7, 17.539], [5.011, 7.418, 12.393], [10.196, 0.926, 15.355], [1.254, 5.585, 12.694], [7.165, 6.352, 18.919], [2.792, 2.097, 12.446], [1.138, 4.193, 15.67], [8.475, 3.905, 13.951]]}, "run_times": ["melt and quench of 2 cells with the learned potential PET-MAD, 64 runs (164 atoms): 1,978 to 8,835 s each on 4 vCPUs (AMD EPYC, Intel Xeon).", "r²SCAN relaxation, 127 runs (164 atoms): 495 to 2,556 s each on 16 vCPUs (AMD EPYC, Intel Xeon).", "HSE06 single point, 4 runs (164 atoms): 1,406 to 2,789 s each on 16 vCPUs (Intel Xeon)."]}